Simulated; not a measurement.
{"formula": "Ac2TiP2N6", "space_group": "R-3m", "property": "spin–orbit splittings at the band edges", "method": {"name": "r²SCAN with spin–orbit coupling", "program": "dft", "known_error": "In our tests on 11 semiconductors with no atom heavier than tellurium, r²SCAN's split-off energies were typically 5% under the measured ones (in Carrier and Wei, arXiv:cond-mat/0403409), while its gaps are usually too narrow, and its spin splittings have had only one test against measurement (Sakano et al., arXiv:1205.3005)."}, "notes": ["The bands, and so the gap, were made self-consistent with spin–orbit coupling, with no atom moved.", "The crystal has an inversion, which with time reversal keeps every level twofold, so no band's spins are split.", "Coordinates of k are in the reciprocal axes of the conventional cell.", "The remaining notes are on the crystal's structure and ground state.", "The gap in r²SCAN is typically 20 to 30% too narrow, by our tests."], "caution": "Some of these results are doubtful; see the notes after them.", "values": {"r²SCAN_gap_without_the_coupling_eV": 1.31, "r²SCAN_gap_with_the_coupling_eV": 1.31, "valence_top_at": "zone-boundary point k = (0, 0, 1.5)", "conduction_bottom_at": "Γ", "valence_spin_splitting_meV": 0, "valence_spin_splitting_coefficient_α_eV_Å": 0, "conduction_spin_splitting_meV": 0, "conduction_spin_splitting_coefficient_α_eV_Å": 0}, "structure": {"cell": {"a": 5.593, "c": 16.028}, "sites": [["Ac", "6c", 0, 0, 0.2346], ["Ti", "3a", 0, 0, 0], ["P", "6c", 0, 0, 0.4342], ["N", "18h", 0.1624, 0.8376, 0.5904]], "relaxed_in": "r²SCAN", "starting_structure": "a calculated one from the Alexandria database"}, "ground_state": {"method": "r²SCAN", "program": "dft", "energy_above_hull_meV_per_atom": 25, "magnetic_order": "none"}, "notes_on_the_results": {"notes": ["Without the coupling, the conduction edge at Γ has three levels within 144 meV. With it, the second pair of levels there lies 113 meV higher than the first, and the third 173 meV higher. The closest fit to one threefold level has a split-off energy of 73 meV, with the reverse of the coupling's sign in p orbitals. That doesn't count as a value, since they may be unrelated f levels of Ac.", "Without the coupling, the valence edge isn't a threefold level that lies clear of the other bands, so it gets no split-off energy."]}, "run_times": {"this_property": ["r²SCAN+SOC single point with band energies (11 atoms, 4×4×4 k-mesh, with a search for the band edges over many further k-points): 55 s on 16 vCPUs (Intel Xeon)."]}}